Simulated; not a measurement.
{"formula": "Sr3CuMnO6", "space_group": "C2/c", "property": "magnetic ground state among collinear orders", "method": {"name": "r²SCAN+U (U = 3 eV on Cu and 1.7 eV on Mn)", "program": "dft", "known_error": "On oxides and halides with a U in our tests, it told rightly whether a magnet has a net moment or is an antiferromagnet in 158 of 184, missed measured ordered moments by 0.3 μB on average, and gave an order to 10 of 11 that really have none. Its competing phases and elements may have used one too. Put on one zero, their energies agreed within 0.13 meV per atom in nine of ten, but about one magnetic run in fifty ended in another state."}, "notes": ["The moments are spins alone, and a site's is that within a sphere whose radius is about 0.4 of its atom's shortest bond.", "A label such as O1 counts that element's sites, in the structure's order.", "In our tests on ten oxides and oxychlorides of divalent Cu, the gap in r²SCAN with a U missed measured ones by 0.4 eV on average, and was from 1.0 too narrow to 0.4 too wide.", "Where Cu is beyond divalent, the gap and the moments can be false: r²SCAN with a U gave both to LaCuO₃, whose films are paramagnetic metals (Wang et al., arXiv:2504.07369, 2025)."], "caution": "Some of these results are doubtful; see the notes after them.", "structure": {"cell": {"a": 9.092, "b": 9.638, "c": 6.638, "beta": 93.47}, "sites": [["Sr", "4e", 0, 0.1024, 0.25], ["Sr", "8f", 0.1845, 0.4265, 0.3804], ["Cu", "4e", 0, 0.7032, 0.25], ["Mn", "4c", 0.25, 0.25, 0], ["O", "8f", 0.0625, 0.3364, 0.0398], ["O", "8f", 0.147, 0.0825, 0.9273], ["O", "8f", 0.2171, 0.312, 0.7233]], "relaxed_in": "r²SCAN+U (U = 3 eV on Cu and 1.7 eV on Mn)", "starting_structure": "a calculated one from the Open Quantum Materials Database"}, "values": {"magnetic_order": "antiferromagnetic", "kind_of_order_is_decided_in_this_method": true, "net_moment_μB_per_formula_unit": 0.0, "site_moments_μB": {"Cu": [0.64, -0.64], "Mn": [2.62, -2.62], "O1": [0.1, -0.1, 0.07, -0.07], "O3": [0.11, -0.11, 0.07, -0.07]}, "list_of_orders": [{"order": "the ground state's order (spins opposed in half of the Cu–Mn pairs at 2.77 Å, all of the Cu–Cu pairs at 5.13 Å and half of the Cu–Mn pairs at 5.24 Å)", "energy_meV_per_magnetic_atom": -6.0}, {"order": "spins opposed in half of the Cu–Mn pairs at 2.77 Å, half of the Cu–Cu pairs at 5.13 Å and half of the Cu–Mn pairs at 5.24 Å", "energy_meV_per_magnetic_atom": -5.7}, {"order": "spins opposed in half of the Cu–Mn pairs at 2.77 Å, none of the Cu–Cu pairs at 5.13 Å and half of the Cu–Mn pairs at 5.24 Å", "energy_meV_per_magnetic_atom": -5.4}, {"order": "Cu opposed to Mn (spins opposed in all of the Cu–Mn pairs at 2.77 Å, none of the Cu–Cu pairs at 5.13 Å and all of the Cu–Mn pairs at 5.24 Å)", "energy_meV_per_magnetic_atom": -5.2}, {"order": "parallel spins", "energy_meV_per_magnetic_atom": 0}]}, "ground_state": {"method": "r²SCAN+U", "program": "dft", "energy_above_hull_meV_per_atom": 12}, "notes_on_the_results": {"notes": ["By their coarse meshes of k-points, the list's energies can be several meV off.", "Spins are opposed in half of the Cu–Mn pairs at 2.77 Å. The spins form (001) layers 1.7 Å apart, two up and two down.", "This is the lowest state found from 14 collinear starts. The list's distances and energies, per Cu or Mn atom, are from rougher runs with fewer k-points, on the structure relaxed from parallel spins. With the full k-points, and relaxed only where that promised a gain, this state lies 6.0 meV per Cu or Mn atom below parallel spins. Relaxing this order promised next to no gain, so its structure is the one to which the parallel start relaxed. The list leaves out further states, from −5.4 up.", "The electrons with a U may settle in several states, and this is the lowest that a search found in this cell."]}}